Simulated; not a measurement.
{"formula": "Ba2TaO3N", "space_group": "Immm", "property": "refractive index and optical absorption", "method": {"name": "r²SCAN by independent particles, moved to HSE06's gap, without excitons, local fields, phonons or spin–orbit coupling", "program": "dft", "known_error": "In our tests on 54 crystals with direct gaps over 1.2 eV, it missed the refractive index measured below the gap by 3% on average, while Abbe numbers were about a quarter too high, and absorption near the edge was often only half the measured."}, "notes": ["The onsets share the error of HSE06's gap. In our tests on 150 semiconductors to which it gave 1 to 4 eV, HSE06 missed the measured gap by 0.3 eV on average, and was up to about 1 eV too narrow in ionic ones.", "The remaining notes are on the crystal's structure and ground state.", "The gap in r²SCAN is typically 20 to 30% too narrow, by our tests."], "caution": "Some of these results are doubtful; see the notes after them.", "structure": {"cell": {"a": 4.08, "b": 4.122, "c": 13.5}, "sites": [["Ba", "4i", 0, 0, 0.3541], ["Ta", "2a", 0, 0, 0], ["O", "2b", 0, 0.5, 0.5], ["O", "4i", 0, 0, 0.1504], ["N", "2d", 0.5, 0, 0.5]], "relaxed_in": "r²SCAN", "starting_structure": "a calculated one, made by putting other elements into a structure from the Materials Project or the Crystallography Open Database and relaxing it with the learned potential PET-OMat"}, "values": {"refractive_index_at_long_wavelengths": 2.29, "electronic_permittivity": 5.25, "refractive_index_at_589_nm": 2.42, "refractive_index_at_589_nm_by_polarisation": {"along a": 2.22, "along b": 2.76, "along c": 2.26}, "birefringence_at_long_wavelengths": 0.295, "birefringence_at_589_nm": 0.533, "abbe_number": null, "onset_of_direct_absorption_at_1_per_μm_eV": 1.91, "onset_above_band_gap_eV": 0.02, "onset_of_direct_absorption_at_10_per_μm_eV": 3.57, "direct_absorption_at_589_nm_per_μm": 1.5, "efficiency_of_an_ideal_solar_cell_0.5_μm_thick_by_direct_absorption_percent": 20.2}, "ground_state": {"method": "r²SCAN", "program": "dft", "energy_above_hull_meV_per_atom": 42, "magnetic_order": "none"}, "notes_on_the_results": {"notes": ["Every transition is moved up by 0.75 eV, which makes the least direct gap 1.89 eV, as in HSE06. That is also its band gap.", "The transition across r²SCAN's least direct gap, at Γ, is weak: its Kane energy 2|p|²/m is 0.39 eV, as a mean over polarisations (1.2 along a, 0.00 along b and 0.00 along c). The first transition at that point whose mean Kane energy is 1 eV or more lies 0.77 eV higher.", "Some polarisation reaches 1 per μm at 1.89 eV, and at 3.24 eV all of them do, a spread of 1.35 eV. By axis, it is first reached at 1.89 eV along a, 2.49 eV along b and 3.24 eV along c.", "Up to 9 eV, the mean ε₂, smoothed by 0.1 eV, has peaks of 1.4 at 2.9 eV, 3.6 at 4.7 eV and 4.5 at 5.3 eV.", "Light of 589 nm lies above the direct gap, so the index there is the real part of a complex one, which we haven't tested and which can change fast with the wavelength. The mean index rises by 0.0731 from 656 to 486 nm, for an Abbe number of 19.5, which doesn't count, since the crystal absorbs at or near those wavelengths.", "Sunlight (AM1.5G) offers 17.3 mA/cm² above the band gap of 1.89 eV, of which a film 500 nm thick on a mirror, with no reflection at its front, absorbs 13.9. With only the radiative loss of a perfect absorber with that gap, a film's efficiency would be 20.2%.", "The remaining notes are on the crystal's structure and ground state.", "The crystal lies 42 meV per atom above another structure of this formula, one from OQMD in space group Cmcm."]}, "run_times": {"this_property": ["HSE06 single point with band energies (7 atoms, 147 k-points, bands at 6 k-points): 15 s on 16 vCPUs (AMD EPYC).", "r²SCAN single point with independent-particle optics (7 atoms, 147 k-points, 67 bands, k·p interpolation between the k-points): 29 s on 4 vCPUs (AMD EPYC).", "r²SCAN single point with independent-particle optics (7 atoms, 147 k-points, 1 k-point for the optics, 25 empty bands): 10 s on 4 vCPUs (AMD EPYC).", "Together these used 6.6 vCPU-minutes."]}}